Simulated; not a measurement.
{"material": "amorphous Zr₃₈La₂₉Hf₁₉Nb₁₄ oxide", "nominal_atomic_percent": {"Hf": 6.5, "La": 9.91, "Nb": 4.79, "O": 65.81, "Zr": 12.99}, "how_its_cells_were_made": "The learned potential PET-MAD-S 1.6 cooled 6 melts of about 100 atoms (starting temperature 3900 to 4400 K) at 86 to 98 K/ps, with its pressure corrected to DFT's, to 45% of their starting temperature, and then to 300 K in a few ps. VASP, in r²SCAN+rVV10 without spin, then relaxed each glass's atoms and volume at 0 K. Springs kept the hot anions from pairing. So fast a quench leaves more disorder than a real glass has, and the composition may really crystallise or unmix.", "cell": "Number 6 of 6. One cell's values scatter about the glass's.", "atoms_in_the_cell": {"Hf": 7, "La": 9, "Nb": 5, "O": 66, "Zr": 13}, "structure": {"method": "A learned potential's quench, last relaxed in r²SCAN+rVV10 by our DFT code.", "cubic_cell_side_angstrom": 11.056, "positions_angstrom": {"Hf": [[8.75, 0.45, 0.87], [5.55, 4.57, 7.01], [8.51, 7.17, 2.16], [2.26, 2.29, 4.63], [1.69, 9.7, 9.44], [5.64, 2.52, 4.47], [3.81, 10.67, 3.46]], "La": [[1.34, 1.87, 0.89], [6.93, 2.5, 9.5], [4.94, 7.33, 4.42], [5.72, 10.84, 6.85], [8.77, 2.1, 5.71], [10.91, 4.64, 3.26], [5.16, 10.9, 11.04], [10.37, 7.32, 8.17], [2.29, 4.92, 6.79]], "Nb": [[2.28, 8.6, 5.99], [9.35, 0.32, 8.77], [7.02, 10.63, 3.32], [8.19, 6.05, 5.16], [3.31, 1.92, 8.97]], "O": [[10.39, 7.23, 1.43], [10.91, 2.4, 2.89], [3.53, 1.49, 10.77], [6.88, 0.75, 4.98], [0.43, 8.0, 5.95], [11.01, 9.39, 3.23], [2.71, 0.18, 8.34], [5.63, 9.64, 4.29], [0.45, 8.22, 10.11], [4.17, 9.64, 1.71], [3.68, 4.04, 0.28], [5.13, 1.09, 8.72], [10.16, 5.83, 10.08], [9.83, 1.37, 10.32], [9.16, 4.56, 5.58], [7.55, 3.09, 3.81], [5.31, 3.76, 2.82], [8.76, 3.8, 9.47], [1.96, 0.49, 3.32], [4.28, 6.07, 8.0], [7.17, 6.19, 3.48], [6.54, 2.95, 6.42], [1.48, 4.14, 4.81], [5.99, 9.33, 8.93], [9.77, 10.64, 5.27], [7.5, 2.14, 0.82], [9.66, 6.69, 3.92], [8.75, 7.56, 6.16], [2.73, 2.86, 2.74], [1.78, 7.98, 1.28], [1.48, 10.54, 0.12], [2.46, 2.37, 6.81], [0.42, 1.6, 5.28], [1.74, 10.41, 6.07], [4.19, 3.61, 8.53], [7.02, 10.32, 1.4], [7.6, 7.39, 0.41], [9.3, 9.55, 0.29], [2.96, 6.79, 5.55], [3.59, 9.2, 10.13], [8.69, 0.54, 3.03], [4.36, 3.95, 5.42], [2.27, 8.24, 7.99], [9.02, 9.48, 8.53], [8.12, 7.12, 8.96], [3.1, 8.99, 4.27], [8.14, 8.87, 3.42], [1.61, 5.41, 2.02], [10.26, 1.88, 7.74], [10.7, 0.25, 1.54], [0.34, 5.0, 7.97], [6.42, 6.05, 6.0], [1.43, 2.35, 9.25], [6.5, 4.83, 8.8], [7.9, 0.9, 7.67], [0.49, 4.03, 0.1], [5.16, 7.14, 10.38], [8.65, 5.13, 1.49], [4.08, 1.16, 4.93], [6.35, 4.58, 0.16], [2.73, 6.36, 10.5], [5.49, 0.8, 2.79], [7.68, 0.06, 10.08], [0.14, 10.63, 8.46], [4.4, 8.87, 6.68], [4.29, 6.55, 2.25]], "Zr": [[1.01, 0.97, 7.17], [10.86, 0.42, 3.61], [3.5, 4.58, 2.11], [8.06, 5.61, 10.29], [4.65, 5.21, 10.03], [7.17, 3.79, 1.94], [0.13, 9.25, 1.11], [4.36, 8.04, 8.57], [9.91, 8.73, 4.8], [10.75, 3.71, 9.35], [7.73, 8.85, 9.97], [0.82, 6.23, 0.27], [3.65, 7.83, 0.8]]}}, "density": {"method": "The volume that VASP's r²SCAN+rVV10 gave after the learned potential's quench.", "known_error": "It was 4% from the measured density (root mean square) in 45 oxide glasses and dense films.", "g_per_cm3": 6.4}, "thermal_conductivity": {"method": "Calculated by the harmonic theory of Allen and Feldman, in r²SCAN+rVV10 without spin, by our plane-wave PAW DFT code. That relaxed the cell's atoms again at its volume, to 0.003 eV/Å, and found its force constants by perturbation theory, at 500 eV and Γ. They were interpolated to 4×4×4 wavevectors, with the long-ranged forces of the Born charges. A mode's diffusivity sums its couplings to the others by the heat flux, and we gave that sum's delta function a Gaussian's standard deviation of 1.1 meV, which is four spacings of the lower half of the modes. The modes have Bose–Einstein statistics, and the structure is frozen at every temperature. Anharmonicity, the long free paths of sound waves, any electrons' heat and a film's interfaces are left out.", "known_error": "It usually reads low, and it failed its check on films. For about 55 bulk oxide glasses at room temperature, it gave a median 0.8 of the measured value, and 0.65 to 1.1 for eight in ten. About a quarter of those were measured as diffusivities, which we multiplied by our own heat capacities. For 19 oxide and nitride films the median was 0.8 too, but that range was 0.5 to 1.6, and it predicted the changes between one laboratory's films no better than assuming none. In–Zn and In–Ga–Zn oxides read 0.45 to 0.75, and no oxide of Hf or Zr could be checked. Other temperatures are nearly unchecked, and the cold values can be much lower still, as Si₃N₄'s was at 100 K.", "at_300_k_w_per_m_k": 0.803, "along_x_y_and_z_at_300_k_w_per_m_k": [0.849, 0.795, 0.766], "by_temperature_w_per_m_k": {"100 K": 0.396, "150 K": 0.551, "200 K": 0.665, "250 K": 0.746, "300 K": 0.803, "400 K": 0.873, "500 K": 0.912, "600 K": 0.935}}, "dielectric_response": {"method": "Perturbation theory in r²SCAN+rVV10 by our DFT code, on a shifted 2×2×2 mesh, with the ions' part from the harmonic modes at Γ. One soft mode can dominate that part in a cell.", "known_error": "These weren't themselves checked against measurements. In 356 oxide cells both constants were a median 2% above those of a method in VASP, whose static constant erred by about 25% against measured oxides. That one was 1.6 to 1.8 times too high for five of nine films with much La or Zr, and only 0.4 to 0.6 of the four highest measured constants, those of Nb₂O₅, SrTa₂O₆, LaLuO₃ and a bismuth borate.", "electronic_dielectric_constant": 4.52, "static_dielectric_constant": 24.4, "mean_born_charges_e": {"Hf": 5.01, "La": 4.4, "Nb": 5.84, "O": -2.56, "Zr": 5.02}}, "run_times": ["r²SCAN+rVV10 relaxation, perturbation theory with a field and Allen–Feldman sums in our DFT code (100 atoms): 639 s on 16 vCPUs (AMD EPYC)."]}